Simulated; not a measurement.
{"formula": "Tl2LaBiSe4", "space_group": "P2/m", "property": "orbital make-up of the electronic states", "method": {"name": "r²SCAN+rVV10, with Löwdin's projections of the states", "program": "our DFT code", "known_error": "In our tests on 61 crystals, our DFT code and VASP agreed within 0.05 eV on a centre and 1 point on a share nine times in ten, but another choice of orbitals often changes a share by 10 to 60% of itself, and typically moves a centre by 0.1 eV, or by 0.3 for an early metal's d and 0.7 for a metal's p."}, "notes": ["Our DFT code projects the states on free atoms' orbitals, made orthogonal by Löwdin's method, and our own script averages over energy, so counts and shares are approximate.", "A shell's centre is the mean energy of the middle 80% of its filled states, over all its element's atoms, and its marks are the means around their 10% and 90% points. Its count includes its share of the bonds, so a formally empty shell has one too.", "Energies are from the valence-band top, and states are counted down to −12 eV, or −17 for Tl 6s, Tl 6p, La 5d, Bi 6s, Bi 6p and Se 4p. A shell may have gaps between its marks, so its centre is a mean and needn't be a level. Weight in a distant band can pull a mark far out, and the centre too.", "The shares of the highest filled and the lowest empty state are means over any states that are degenerate with them. Those within 0.3 eV can differ, since a flatter band nearby can outweigh that state.", "The rest of the states lies in shells that aren't named, such as most elements' outer s, or in no orbital, as between the atoms. Most metals' empty p shells aren't projected on, so their neighbours' counts and shares take in part of that weight.", "The d shell of La is wide enough to take in part of the neighbours' states, so its weight in the filled states can be too high.", "The f shell of La is empty in the free atom, so its count is mixed in from other states, and its weight in the filled states depends much on the projection.", "These states are calculated without spin–orbit coupling, which would split Bi 6p, Se 4p and Tl 6p, and could mix or swap the make-up of the band edges.", "The remaining notes are on the crystal's structure and ground state.", "The ground state's two gaps alone don't show whether spin–orbit coupling has inverted the bands.", "Without spin–orbit coupling, the gap in r²SCAN+rVV10 of a compound of Pb, Bi or Po can be far wider than the real one, as it is in PbTe and Bi₂Te₃.", "With spin–orbit coupling a gap in r²SCAN+rVV10 is usually too narrow, unless the bands are inverted, so it needn't be nearer the real one than the gap without."], "structure": {"cell": {"a": 7.473, "b": 4.319, "c": 7.995, "beta": 108.27}, "sites": [["Tl", "1a", 0, 0, 0], ["Tl", "1e", 0.5, 0.5, 0], ["La", "1f", 0, 0.5, 0.5], ["Bi", "1g", 0.5, 0, 0.5], ["Se", "2m", 0.2426, 0, 0.7166], ["Se", "2n", 0.2646, 0.5, 0.2834]], "relaxed_in": "r²SCAN+rVV10", "starting_structure": "a calculated one from the Alexandria database"}, "values": {"filled_shells": {"Tl 6s": {"electrons_per_atom": 1.9, "centre_eV": -4.67, "lower_mark_eV": -5.9, "upper_mark_eV": -1.0}, "Tl 6p": {"electrons_per_atom": 1.0, "centre_eV": null, "lower_mark_eV": null, "upper_mark_eV": -1.6}, "La 5d": {"electrons_per_atom": 1.8, "centre_eV": null, "lower_mark_eV": null, "upper_mark_eV": -1.1}, "La 4f": {"electrons_per_atom": 0.2, "centre_eV": -1.51, "lower_mark_eV": -3.1, "upper_mark_eV": -0.7}, "Bi 6s": {"electrons_per_atom": 2.0, "centre_eV": -10.59, "lower_mark_eV": -13.5, "upper_mark_eV": -4.3}, "Bi 6p": {"electrons_per_atom": 2.2, "centre_eV": null, "lower_mark_eV": null, "upper_mark_eV": -2.4}, "Se 4p": {"electrons_per_atom": 4.6, "centre_eV": -2.27, "lower_mark_eV": -4.6, "upper_mark_eV": -1.0}}, "shares_within_0.3_eV_of_the_valence_band_top_percent": {"Se 4p": 66, "Tl 6s": 22, "La 4f": 5, "La 5d": 2, "Tl 6p": 1, "Bi 6p": 1, "the rest": 3}, "shares_within_0.3_eV_of_the_conduction_band_bottom_percent": {"Bi 6p": 36, "Tl 6p": 34, "Se 4p": 11, "La 4f": 2, "La 5d": 1, "Tl 6s": 1, "the rest": 15}, "shares_of_the_highest_filled_state_percent": {"Se 4p": 68, "Tl 6s": 22, "La 4f": 7, "Bi 6p": 1, "the rest": 2}, "shares_of_the_lowest_empty_state_percent": {"Bi 6p": 44, "Tl 6p": 28, "Se 4p": 10, "La 4f": 2, "the rest": 17}}, "ground_state": {"method": "r²SCAN+rVV10", "program": "our DFT code", "energy_above_hull_meV_per_atom": 8, "magnetic_order": "none"}, "notes_on_the_results": {"notes": ["Part of Tl 6p lies far down, among the s bands, which pull its lower mark down to −12.8 eV, and can pull its centre too, which comes out at −4.37 eV, so neither is given as a value.", "Part of La 5d lies far down, among the s bands, which pull its lower mark down to −11.8 eV, and can pull its centre too, which comes out at −3.37 eV, so neither is given as a value.", "Part of Bi 6p lies far down, among the s bands, which pull its lower mark down to −10.3 eV, and can pull its centre too, which comes out at −4.01 eV, so neither is given as a value."]}, "run_times": {"this_property": ["Our DFT code, r²SCAN+rVV10 single point with density of states (8 atoms, 112 k-points, 832-point k-mesh for the density of states): 40 s on 16 vCPUs (Intel Xeon)."]}}